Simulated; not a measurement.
{"step": "TiCpCl3* → TiCl3* + (Cp)*", "covered_by": "Cl*, 10 in the cell, or 7.3 a nm²", "abbreviations": {"Cp": "cyclopentadienyl, C5H5"}, "face": "γ-TiAl(110)", "about": "Part of a network of reactions for the thermal atomic layer deposition of TiAl on itself. The slab was cut from the crystal at rev-vdW-DF2's lattice (a = 2.808, c = 4.064 Å), and is 8.4 Å thick, with its lowest 57% of atoms held and Al outermost. Its indices are those of the usual four-atom cell, whose a is √2 times that one. In rev-vdW-DF2 it had the lowest surface energy, by only 1 to 3%, of 8 endings of 5 low-index faces that aren't polar, each in its smallest cell, at chemical potentials midway between those of the film's equilibria with its two neighbouring solids. In rev-vdW-DF2's tests of this slab with Cl, CO and an adatom, a finer k-mesh than the energies' moved an energy of adsorption by up to 0.02 eV (1.3%), a wider cell (where the site was the same) by 0.02 eV (1.4%), and more held layers by 0.09 eV (6.0%), where the percentages are of those energies' mean size. The film is taken to be this form of the crystal, though it may grow in another, or be amorphous. The clean slab has no moment in rev-vdW-DF2, but r²SCAN+rVV10 has a magnetic state that is 5 meV an atom lower, which isn't used.", "method": "Plane-wave PAW DFT in our DFT code. rev-vdW-DF2 made the structures and vibrations, from starts that learned potentials proposed, and r²SCAN+rVV10, optB88-vdW and RPBE are single points on those structures. optB88-vdW is close kin to rev-vdW-DF2, so their agreement shows little. RPBE has no dispersion, so it binds large fragments too weakly, to the slab and to each other. A star marks what is adsorbed. Energies are electronic, with no zero-point energy unless they say so. PET-MAD ran with D3 dispersion. The slab is Al48Ti36, with its lowest 48 atoms held, in a cell of 1.37 nm² by 27.5 Å, with a dipole correction. Its k-mesh is 2×2 shifted for structures and 3×3 for energies, which are extrapolated from a Gaussian smearing of 0.2 eV. Each energy had a search for lower electronic states. rev-vdW-DF2's also tested for a magnet, and the other methods have spin only where it found one. In a bond or a structure the slab's atoms are marked (s) and the layer's (l), and z is from the slab's highest atom under the layer alone. Atoms count as bonded within 1.22 times the sum of their covalent radii plus 0.1 Å, and hollows of different stacking aren't told apart. Wavenumbers are with the slab held still, so by the reduced mass the stretch of a bond to one of its atoms is too low, by up to about half where that atom is much the lighter. The layer is held still too, so the stretch of a heavy atom's bond to one of its light atoms can be several times too low. The layer's copies are spectators, and whatever the equation names is added to them. Every structure has that same count, which stay whole on the slab but are arranged anew, and its energy is taken against the layer alone, as its own search arranged it, which needn't be the lowest way. What is added can squeeze the spectators into the rest of a small cell, which can cost more than on a wide face at this coverage. Only a metal atom that is added, bare or in a complex, may bond to spectators, and not if one of its ligands is their like. Any other bond to one counts as another species, and so as another step. Whether such a layer would form, or last at a process's temperature, isn't tested here. Each reactant and product is at its lowest found, in a cell of its own with the whole layer. But TiCpCl3* was sought by landing the free molecule, so a lower form may lie behind a barrier. A path may pass through such a form, and the values still count from the given one.", "the_layer_alone_in_rev-vdW-DF2": {"copies_by_their_bonds": {"Cl to 2 Al": 5, "Cl to 1 Al and 2 Ti": 3, "Cl to 1 Al": 2}, "it_rebuilds_the_face": "It moves atoms of the slab by up to about 1.5 Å."}, "search": "The learned potential PET-MAD began 64 scans, tried tops in 176 further arrangements of the spectators, and refined the lowest. DFT tried 1 of its lowest paths, and a lower one may exist. Moves between sites, of the spectators too, are taken to be faster than the step.", "known_errors": ["Against 15 barriers of small molecules on Ru, Rh, Ir and NiAl, derived from measurements (three are those of functionals that match molecular beams, one of them RPBE), the mean absolute error was 0.41 eV (46% of the mean size) in rev-vdW-DF2, 0.50 (55%) in r²SCAN+rVV10, 0.35 (39%) in optB88-vdW and 0.16 (18%) in RPBE. On average rev-vdW-DF2 put the 7 from the gas 0.56 eV (77%) too low, the 5 splittings on the surface 0.29 eV (31%) too low and the 3 recombinations 0.28 eV (22%) too high. In rev-vdW-DF2, 29 differences between them of over 0.2 eV (0.87 on average) were 58% off, and 86% had the right sign. So rev-vdW-DF2 missed our pass mark (0.2 eV and 25%, with differences under 50% off and 85% right in sign). RPBE met it. Trends between faces are barely tested. No measured case had a halogen, a precursor or a large ligand, or was on Mo or a silicide.", "In all 26 whole reactions that were checked against tabulated enthalpies (of metal halides, carbonyls and RuO₄), all four methods put the way from the gaseous precursor to the film too far uphill, by a mean 1.6 to 1.9 eV a molecule (47% to 57% of the mean size). Their spread doesn't show this error, and how it's shared among the steps is unknown.", "That check is of clean faces. Among spectators only two values were checked, water's binding among O on Ru and CO's barrier to burning among O on Rh (with 0.44 of a layer, against the measured 0.5), and the mean absolute error was 0.18 eV (20% of the mean size) in rev-vdW-DF2, 0.33 (37%) in r²SCAN+rVV10, 0.18 (21%) in optB88-vdW and 0.27 (30%) in RPBE. These are too few for a pass.", "A lower arrangement may exist. A fragment that is no step's reactant has seldom had such a start.", "Of 161 random states and tops on covered faces, a search twice as long from another seed found one lower by over 0.1 eV for 29 (18%), by 1.12 eV at most, and only a higher one for 25. It found one for 1 of the 2 that had none.", "In 14 random cases with no spin in the narrower cells, VASP's r²SCAN+rVV10 gave the saddles' heights over their two ends within 0.008 eV of this program's on average (1.0% of their mean size), and 0.04 eV at worst."], "outcome": "On the lowest proposed path DFT couldn't converge this step's saddle, so the barrier is only an estimate, which may be too high or too low. The top is no stationary point: DFT relaxed it with its reacting coordinates held where PET-MAD's path was highest, and with springs on any other bond within the adsorbate that was about to part. Its distances from the slab were held too, as a first relaxation slid away from that point or was otherwise unsound. ", "top_above_the_reactants_eV": {"clean": {"rev-vdW-DF2": 1.01, "r²SCAN+rVV10": 1.1, "optB88-vdW": 1.12, "RPBE": 1.66}}, "top_above_the_free_molecule_eV": {"clean": {"rev-vdW-DF2": 0.08, "r²SCAN+rVV10": 0.19, "optB88-vdW": 0.04, "RPBE": 1.45}}, "in_rev-vdW-DF2": {"apart": {"TiCpCl3*": "Cl to 1 Al (×2)"}, "at_the_top": {"bonds_to_the_slab_Å": {"Ti1–Al(s)": [2.89, 2.93, 3.1], "Ti1–Ti(s)": [2.96], "Cl12–Al(s)": [2.32], "Cl13–Al(s)": [2.34]}, "own_bonds_Å": {"C2–C4": 1.44, "C4–C6": 1.42, "C6–C8": 1.42, "C2–C10": 1.41, "C8–C10": 1.41, "Ti1–Cl12": 2.32, "Ti1–Cl13": 2.33, "Ti1–Cl14": 2.29}, "bader_charge_e": -0.82, "bader_charges_e": {"Ti1": 1.39, "C2": -0.04, "C4": -0.13, "C6": -0.05, "C8": -0.04, "C10": -0.04, "Cl12": -0.72, "Cl13": -0.72, "Cl14": -0.62}, "work_function_eV": {"the_layer_alone": 4.96, "with_it": 5.2}, "moment_of_the_cell_μB": 0.5, "wavenumbers_cm-1": "93i 37 45 66 78 88 97 109 122 136 147 149 168 215 237 308 337 391 537 542 627 684 714 736 752 830 867 946 983 996 1013 1120 1209 1234 1254 1400 1432 3114 3118 3131 3133 3145", "to_the_nearest_spectators_Å": ["Cl14–Cl(l) 2.99", "Cl13–Cl(l) 3.11", "Cl14–Cl(l) 3.35"]}}, "notes": ["On the clean face, the saddle's mode hardly changes the reacting Ti–C distance, so it's mainly another motion, such as a turn, a slide or an approach to the slab.", "In RPBE the reactant lies above the free molecule at this structure, so barriers and rates from that state mean little there."], "doubts": ["Some of these results are doubtful; see the notes after them."], "notes_on_the_results": {"doubts": ["TiCpCl3*, with the layer, moves an atom of the slab by about 2.01 Å, so it doesn't simply lie on the face as that was cut.", "TiCpCl3* has a moment, but r²SCAN+rVV10 would make the whole slab a magnet. So that method ran without spin, and its energy includes rev-vdW-DF2's change with spin, of -0.06 eV.", "TiCpCl3* has a moment in RPBE that differs from rev-vdW-DF2's by over 2 μB, so that energy may include the slab's own magnetism.", "TiCpCl3* on the clean face has a moment, but r²SCAN+rVV10 would make the whole slab a magnet. So that method ran without spin, and its energy includes rev-vdW-DF2's change with spin, of -0.10 eV.", "TiCpCl3* on the clean face has a moment in RPBE that differs from rev-vdW-DF2's by over 2 μB, so that energy may include the slab's own magnetism.", "The top, with the layer, moves an atom of the slab by about 2.06 Å, so it doesn't simply lie on the face as that was cut.", "The top has a moment, but r²SCAN+rVV10 would make the whole slab a magnet. So that method ran without spin, and its energy includes rev-vdW-DF2's change with spin, of -0.03 eV.", "The top had the program's warning on its electronic state: unconfirmed state.", "The top is taken against the reactant's rearranged layer too.", "The layer itself may not last. In rev-vdW-DF2 a structure of it in which one of the slab's atoms left its site lay 0.28 eV lower, and was set aside.", "The clean face's top has a moment, but r²SCAN+rVV10 would make the whole slab a magnet. So that method ran without spin, and its energy includes rev-vdW-DF2's change with spin, of -0.01 eV.", "The clean face's top has a moment in RPBE that differs from rev-vdW-DF2's by over 2 μB, so that energy may include the slab's own magnetism."]}, "run_times": ["a search for a fragment's layers with the learned potential PET-MAD (108 atoms): 5,760 s on 16 vCPUs (AMD EPYC).", "anneals by molecular dynamics, and relaxations with a learned potential, and not DFT (94 atoms): 125 s on one shared H100.", "relaxations with a learned potential, and not DFT (94 atoms): 2 s on one shared H100.", "rev-vdW-DF2 relaxation of a slab in our DFT code, 5 runs (94 atoms): 84 to 257 s each on 16 vCPUs (AMD EPYC, Intel Xeon).", "rev-vdW-DF2 single point on a slab in our DFT code, with a search for lower electronic states, 6 runs (94 to 108 atoms): 35 to 745 s each on 16 vCPUs (AMD EPYC, Intel Xeon).", "a search for a fragment's poses with the learned potential PET-MAD (98 atoms): 738 s on 16 vCPUs (AMD EPYC).", "a search for a step's saddles with the learned potential PET-MAD, 2 runs (98 to 108 atoms): 5,709 to 6,224 s each on 16 vCPUs (AMD EPYC, Intel Xeon).", "a search for a fragment's poses among spectators with the learned potential PET-MAD (108 atoms): 1,241 s on 16 vCPUs (Intel Xeon).", "rev-vdW-DF2 search for a saddle and its ends in our DFT code, with the learned potential PET-MAD choosing the steps (108 atoms): 6,579 s on 16 vCPUs (AMD EPYC).", "r²SCAN+rVV10 single point on a slab in our DFT code, with a search for lower electronic states, 3 runs (94 to 108 atoms): 226 to 648 s each on 16 vCPUs (Intel Xeon).", "optB88-vdW single point on a slab in our DFT code, with a search for lower electronic states, 2 runs (94 atoms): 97 to 175 s each on 16 vCPUs (Intel Xeon).", "RPBE single point on a slab in our DFT code, with a search for lower electronic states, 2 runs (94 atoms): 95 to 106 s each on 16 vCPUs (Intel Xeon).", "rev-vdW-DF2 relaxation of a held top in our DFT code, with the learned potential PET-MAD choosing the steps (108 atoms): 712 s on 16 vCPUs (AMD EPYC).", "rev-vdW-DF2 single point on a slab in our DFT code, with a search for lower electronic states (108 atoms): 375 s on 32 vCPUs (AMD EPYC).", "optB88-vdW single point on a slab in our DFT code, with a search for lower electronic states (108 atoms): 252 s on 32 vCPUs (AMD EPYC).", "RPBE single point on a slab in our DFT code, with a search for lower electronic states (108 atoms): 1,268 s on 32 vCPUs (AMD EPYC).", "rev-vdW-DF2 force constants of an adsorbate by finite differences in our DFT code, 3 runs (108 atoms): 592 to 1,702 s each on 16 vCPUs (AMD EPYC, Intel Xeon)."]}